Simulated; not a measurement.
{"reaction": "InH(NMe2)2 → In(NMe2)2 + H", "what": "Loss of H from bis(dimethylamido)hydridoindium as a radical, in the gas", "ligands": {"NMe2": "dimethylamido"}, "about": "Each species is calculated as one uncharged molecule in vacuum, in its lowest form found, whatever its form in a real solid, liquid or vapour. Molecules are chosen to fill series, and some have never been made.", "series": ["Loss of H from MH(NMe2)2 as a radical, in the gas", "Loss of X from In(NMe2)2X as a radical, in the gas", "Loss of H from InHZ2 as a radical, in the gas", "Loss of H from InHₙ(NMe2)₃₋ₙ as a radical, in the gas"], "method": {"program": "Our DFT code, in Gaussian basis sets, with all electrons and scalar relativity (X2C).", "structures": "Shapes, conformers and spins were searched with the learned potential OrbMol-v2. The lowest few of each spin were then relaxed in PBE0-D3(BJ), which also gave the harmonic vibrations. That used x2c-TZVPPall on C and H, and the energies' basis on other atoms.", "energies": "Single points on those structures, each with a search for lower electronic states, in x2c-TZVPPall (quadruple zeta from K on) with added diffuse functions, and with no counterpoise correction. Open shells are unrestricted, and so is a singlet where that lowers it. Each species has the spin that is lowest in ωB97M-V, which is the main method. ωB97M(2) is a double hybrid.", "CCSD(T)": "On restricted Hartree–Fock orbitals, in x2c-TZVPPall, plus MP2's change on going to x2c-QZVPPall with added diffuse functions. Hf to Hg instead have cc-pwCVTZ-PP and cc-pwCVQZ-PP, with core potentials. The valence is correlated, with any shells just under it, and the rest is frozen. It isn't extrapolated to a complete basis.", "ωB97M-V in PySCF": "A repeat in a second code, PySCF, on the same structures, in def2-TZVPPD, which has core potentials beyond Kr and otherwise no relativity.", "thermal_terms": "An ideal gas at 1 bar, of rigid rotors with PBE0-D3(BJ)'s unscaled harmonic vibrations. The entropy of modes under about 100 cm⁻¹ is damped by Grimme's formula. Only one conformer counts, so entropies and free energies of floppy molecules are rough. All the methods share these terms, and the spin–orbit shift.", "charges_and_bond_orders": "Intrinsic charges and spin populations come from our DFT code's own form of intrinsic atomic orbitals, and bond orders are Wiberg–Mayer indices in similar orbitals.", "spin_orbit_coupling": "Its shift is that of self-consistent two-component PBE0, in a triple-zeta basis with spin–orbit core potentials on heavy atoms. A light degenerate radical has its first-order lowering instead, and a free F, Cl or Br atom has its hydride's shift plus that lowering (an atom's from our DFT code's built-in PBE atom)."}, "check_against_measurements": "This reaction counts as unchecked, as the check had too few cases like it. On 36 measured main-group bond enthalpies (nearly all to H, halogens or alkyls, and none of them to Ga or In), ωB97M-V is off by a mean of 10 kJ/mol (3.1%), and passes the marks that were set beforehand.", "check_of_the_search": "Of 139 random reactions that were searched again, with 2.5 times the effort and other random starts, 0 of 263 species and 2 of 32 saddles came out over 4 kJ/mol lower. The largest fall in a barrier was 41 kJ/mol (13%). The reaction enthalpies moved by a mean of 0.1 kJ/mol (0.04%). That leaves out 1 whose repeat hadn't ended.", "doubts": ["Some of these results are doubtful; see the notes after them."], "products_less_reactants": {"enthalpy_at_298_K_kJ_per_mol": {"ωB97M-V": 300.2, "PBE0-D3(BJ)": 274.7, "r²SCAN-D4": 262.9, "ωB97M(2)": 296.9, "CCSD(T)": 293.7, "ωB97M-V in PySCF": 299.3}, "agreement": "The 6 values agree on its sign. They span 37 kJ/mol, or 12% of ωB97M-V's.", "its_parts_kJ_per_mol": {"ωB97M-V electronic energy": 314.5, "spin–orbit shift": 0.2, "PBE0-D3(BJ) zero-point energy": -19.3, "heating to 298 K": 4.8}, "PBE0-D3(BJ)_entropy_at_298_K_J_per_mol_K": 112, "ωB97M-V_Gibbs_energy_at_1_bar_kJ_per_mol": {"298 K": 267, "500 K": 243, "700 K": 219}, "D3(BJ)_dispersion's_part_of_PBE0's_value_kJ_per_mol": 0.7}, "the_broken_bond_in_PBE0-D3(BJ)": {"ligand": "H", "distances_Å": {"In–H": 1.708}, "bond_order": 0.92, "relaxed_force_constant_N_per_m": 198, "ligand's_intrinsic_charge_e": -0.17, "ligand's_Bader_charge_e": -0.33, "electronic_energy_to_part_the_unrelaxed_fragments_kJ_per_mol": 306, "their_relaxation_afterwards_kJ_per_mol": {"the rest": -19, "the ligand": 0}}, "ceilings_on_the_rate": {"method": "A rough ceiling, as no path was searched: the equilibrium constant, times the rate at which the two products would rejoin if every collision of hard spheres 5 Å across did so, and at most kT/h. A barrier to rejoining, a change of spin or the need to line up makes the real rate lower, perhaps by powers of ten. It's the forward rate alone, in the high-pressure limit, so a small molecule at a reactor's pressure can be far slower, and a surface far faster. The rates aren't checked against measurements, and an error of 10 kJ/mol changes one 8-fold at 300 °C. The methods share their entropies, whose error can be tenfold too, and isn't in the spread.", "200 °C": {"log10_of_the_rate_per_s": {"ωB97M-V": -16.6, "PBE0-D3(BJ)": -13.8, "r²SCAN-D4": -12.5, "ωB97M(2)": -16.2, "CCSD(T)": -15.9}, "spread_across_methods_in_powers_of_ten": 4.1, "in_ωB97M-V": {"set_by": "the products' parting", "ΔH_kJ_per_mol": 302, "log10_of_the_prefactor_of_exp(−ΔH/RT)_per_s": 16.7}}, "300 °C": {"log10_of_the_rate_per_s": {"ωB97M-V": -10.8, "PBE0-D3(BJ)": -8.5, "r²SCAN-D4": -7.4, "ωB97M(2)": -10.5, "CCSD(T)": -10.2}, "spread_across_methods_in_powers_of_ten": 3.4, "in_ωB97M-V": {"set_by": "the products' parting", "ΔH_kJ_per_mol": 303, "log10_of_the_prefactor_of_exp(−ΔH/RT)_per_s": 16.8}}, "400 °C": {"log10_of_the_rate_per_s": {"ωB97M-V": -6.7, "PBE0-D3(BJ)": -4.7, "r²SCAN-D4": -3.8, "ωB97M(2)": -6.5, "CCSD(T)": -6.2}, "spread_across_methods_in_powers_of_ten": 2.9, "in_ωB97M-V": {"set_by": "the products' parting", "ΔH_kJ_per_mol": 303, "log10_of_the_prefactor_of_exp(−ΔH/RT)_per_s": 16.8}}}, "species": [{"species": "InH(NMe2)2", "name": "bis(dimethylamido)hydridoindium", "formula": "C4H13InN2", "spin": "singlet", "starts_relaxed": {"by the learned potential": 32, "by DFT, until clearly higher": 1}, "in_PBE0-D3(BJ)": {"bonds_to_the_centre": [{"ligand": "H", "count": 1, "distances_Å": {"In–H": 1.708}, "bond_order": 0.92, "relaxed_force_constant_N_per_m": 198, "ligand's_intrinsic_charge_e": -0.17}, {"ligand": "NMe2", "count": 2, "distances_Å": {"In–N": 2.018}, "bond_order": 0.92, "relaxed_force_constant_N_per_m": 289, "ligand's_intrinsic_charge_e": -0.34}], "angles_degrees": {"H–In–N": [120], "N–In–N": [119]}, "centre's_charge_e": {"intrinsic": 0.86, "Bader": 1.41}, "dipole_moment_D": 0.12, "highest_filled_level_eV": -5.61, "orbital_gap_eV": 4.89, "zero_point_energy_kJ_per_mol": 442.0, "entropy_at_298_K_J_per_mol_K": 442, "strongest_harmonic_infrared_bands_[cm⁻¹,km/mol]": [[440, 142], [1005, 196], [1241, 144], [2955, 578], [2981, 244]], "atoms_Å": "In 0.000 0.000 0.000; H -1.630 0.472 -0.196; C 1.816 -1.865 1.678; N 0.530 -1.254 1.490; C -0.388 -1.580 2.549; H 1.723 -2.956 1.794; H 2.471 -1.689 0.824; H 2.331 -1.493 2.578; H -1.370 -1.136 2.374; H -0.035 -1.223 3.530; H -0.529 -2.668 2.639; C 2.842 0.522 -1.115; N 1.422 0.688 -1.256; C 1.072 1.371 -2.472; H 3.100 0.087 -0.150; H 3.363 1.490 -1.183; H 3.269 -0.123 -1.899; H -0.008 1.518 -2.548; H 1.545 2.364 -2.529; H 1.392 0.815 -3.368"}}, {"species": "In(NMe2)2", "name": "bis(dimethylamido)indium", "formula": "C4H12InN2", "spin": "doublet", "⟨S²⟩_in_ωB97M-V": 0.765, "starts_relaxed": {"by the learned potential": 32, "by DFT, until clearly higher": 1}, "in_PBE0-D3(BJ)": {"bonds_to_the_centre": [{"ligand": "NMe2", "count": 2, "distances_Å": {"In–N": 2.11}, "bond_order": 0.89, "relaxed_force_constant_N_per_m": 100, "ligand's_intrinsic_charge_e": -0.27}], "angles_degrees": {"N–In–N": [103]}, "centre's_charge_e": {"intrinsic": 0.55, "Bader": 0.89}, "centre's_intrinsic_spin_population": 0.42, "dipole_moment_D": 0.01, "highest_filled_level_eV": -5.43, "orbital_gap_eV": 2.42, "zero_point_energy_kJ_per_mol": 422.8, "entropy_at_298_K_J_per_mol_K": 440, "strongest_harmonic_infrared_bands_[cm⁻¹,km/mol]": [[967, 51], [1119, 113], [1444, 134], [2954, 794], [2990, 161]], "atoms_Å": "In 0.000 0.000 0.000; C 2.932 1.021 -0.146; N 1.710 1.076 0.610; C 1.530 2.359 1.241; H 3.005 1.802 -0.919; H 3.795 1.158 0.523; H 3.045 0.052 -0.637; H 0.587 2.391 1.792; H 1.542 3.202 0.532; H 2.345 2.541 1.958; C -0.682 -0.234 2.989; N -1.245 0.083 1.700; C -2.635 -0.278 1.624; H -1.192 0.344 3.774; H -0.785 -1.295 3.263; H 0.379 0.024 3.021; H -3.215 0.298 2.361; H -2.824 -1.342 1.836; H -3.043 -0.056 0.636"}}, {"species": "H", "name": "hydrogen atom", "formula": "H", "smiles": "[H]", "spin": "doublet", "⟨S²⟩_in_ωB97M-V": 0.75}], "notes_on_the_results": {"doubts": ["Our DFT code warned of In(NMe2)2 in CCSD(T) (large singles), so that method's value is less sure."]}, "run_times": ["search over shapes, conformers and spins, with the learned potential OrbMol-v2, 2 runs (19 to 20 atoms): 106 to 149 s each on 4 vCPUs (AMD EPYC).", "PBE0-D3(BJ) relaxations and vibrations, in our DFT code, 2 runs (19 to 20 atoms): 197 to 349 s each on 8 vCPUs (AMD EPYC).", "single points in four functionals, with PBE0's charges and bond orders, in our DFT code, 2 runs (19 to 20 atoms): 111 to 120 s each on 8 vCPUs (AMD EPYC).", "PBE0-D3(BJ) relaxations and vibrations, in our DFT code (1 atoms): 4 s on 4 vCPUs (Intel Xeon).", "single points in four functionals, with PBE0's charges and bond orders, in our DFT code (1 atoms): 7 s on 4 vCPUs (Intel Xeon).", "PBE0 single points without and with spin–orbit coupling, in our DFT code, 2 runs (19 to 20 atoms): 19 to 69 s each on 8 vCPUs (AMD EPYC).", "CCSD(T) in a triple-zeta basis, and MP2 in a quadruple-zeta one, in our DFT code (20 atoms): 344 s on 16 vCPUs (AMD EPYC).", "CCSD(T) in a triple-zeta basis, and MP2 in a quadruple-zeta one, in our DFT code, in which at least one calculation stopped for want of memory (19 atoms): 329 s on 16 vCPUs (AMD EPYC).", "CCSD(T) in a triple-zeta basis, and MP2 in a quadruple-zeta one, in our DFT code (19 atoms): 1,961 s on 32 vCPUs (AMD EPYC).", "PBE0 single points without and with spin–orbit coupling, in our DFT code (1 atoms): 3 s on 4 vCPUs (AMD EPYC).", "CCSD(T) in a triple-zeta basis, and MP2 in a quadruple-zeta one, in our DFT code (1 atoms): 2 s on 4 vCPUs (AMD EPYC).", "PBE0-D3(BJ) single points of the two unrelaxed fragments, in our DFT code (19 atoms): 13 s on 4 vCPUs (AMD EPYC)."]}